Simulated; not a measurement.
{"formula": "La6Sb2AsSe3", "space_group": "C2/m", "property": "Bader charges", "method": {"name": "r²SCAN+rVV10, with Bader's analysis of the density", "program": "our DFT code", "known_error": "In our tests on over 100 crystals, our DFT code's and VASP's mean charges of an element differed by 0.01 e in the median, and by about 0.3 e at most, in perchlorates, where our DFT code's match a calculation with all the electrons."}, "notes": ["A Bader charge is not an oxidation state: in a salt it's usually smaller, and in an alloy it also counts how the atoms share the space.", "Our own script averages the atoms' charges, and gives any maximum of the density on a bond between two like atoms of a non-metal or metalloid to those atoms.", "Electrons between the atoms, as in an electride, count as an atom's unless the density has a maximum there.", "The values leave out spin–orbit coupling."], "values": {"mean_charges_e": {"La": 1.59, "Sb": -1.66, "As": -1.81, "Se": -1.46}, "mean_basin_volumes_Å3": {"La": 23.8, "Sb": 41.9, "As": 36.1, "Se": 34.6}}, "structure": {"cell": {"a": 19.239, "b": 4.427, "c": 8.832, "beta": 102.88}, "sites": [["La", "4i", 0.1631, 0, 0.0746], ["La", "4i", 0.1637, 0, 0.5899], ["La", "4i", 0.4973, 0, 0.2399], ["Sb", "4i", 0.3336, 0, 0.6663], ["As", "2a", 0, 0, 0], ["Se", "2c", 0, 0, 0.5], ["Se", "4i", 0.3318, 0, 0.1653]], "relaxed_in": "r²SCAN+rVV10", "starting_structure": "a calculated one from the Alexandria database"}, "ground_state": {"method": "r²SCAN+rVV10", "program": "our DFT code", "energy_above_hull_meV_per_atom": 15, "magnetic_order": "none"}, "run_times": {"this_property": ["Our DFT code, r²SCAN+rVV10 single point with Bader charges (12 atoms, 288 k-points): 31 s on 16 vCPUs (AMD EPYC)."]}}